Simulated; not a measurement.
{"formula": "Fe2BP3O12", "space_group": "P6_3/m", "property": "dielectric response", "method": {"name": "r²SCAN+U (U = 2.5 eV on Fe) finite displacements for the vibrations and the Born charges, by forces and Berry phases, and HSE06 perturbation theory for the electronic permittivity, at 0 K, in its magnetic order", "program": "dft", "known_error": "In our tests of this method on magnetic insulators in which HSE06 gave a value, most of them with a U, the electronic permittivity was typically 5% from the measured one (12 crystals, whose mean errors reached 10%), and the static one typically 7% (15, many measured at room temperature, whose mean errors reached 21%)."}, "notes": ["Perturbation theory here doesn't take r²SCAN with spin, so the electronic permittivity is HSE06's, on the same structure.", "The indices and the reflectance, at normal incidence, hold well below the gap and above the vibrations, and the polarisability is by Clausius and Mossotti's relation. A single permittivity is a mean over directions, and the single index and the reflectance follow from the mean electronic permittivity. The principal indices are listed lowest first, and the birefringence is their spread.", "Tensors have x along a and y in the plane of a and b, and a Born tensor is that of the atom at its site's listed position, with a row for each direction of the field. An element's sites are numbered in the structure's order.", "The listed frequencies are harmonic, at Γ and transverse, with each degenerate set given once. Stability away from Γ wasn't calculated.", "The remaining notes are on the crystal's structure and ground state.", "In our tests on oxides, the gap in r²SCAN with a U missed measured ones by 0.5 eV on average, and was about as often too wide as too narrow.", "r²SCAN+U can choose the wrong magnetic order, or give one to a crystal that really has none."], "structure": {"cell": {"a": 8.037, "c": 7.44}, "sites": [["Fe", "4f", "1/3", "2/3", 0.0485], ["B", "2a", 0, 0, 0.25], ["P", "6h", 0.3601, 0.0452, 0.25], ["O", "6h", 0.0577, 0.1903, 0.25], ["O", "6h", 0.1251, 0.5219, 0.25], ["O", "12i", 0.1629, 0.7298, 0.5798]], "relaxed_in": "r²SCAN+U (U = 2.5 eV on Fe)", "starting_structure": "a measured one from the Crystallography Open Database"}, "values": {"static_permittivity": 7.71, "electronic_permittivity": 3.09, "ionic_permittivity": 4.62, "refractive_index": 1.76, "principal_refractive_indices": [1.752, 1.752, 1.769], "birefringence": 0.016, "reflectance_below_the_gap": 0.076, "electronic_polarisability_Å3_per_formula_unit": 20.4, "static_permittivity_tensor": [[7.48, 0, 0], [0, 7.48, 0], [0, 0, 8.15]], "electronic_permittivity_tensor": [[3.07, 0, 0], [0, 3.07, 0], [0, 0, 3.13]], "born_charges_e": [{"site": "Fe", "mean": 3.76, "tensor": [[3.52, -0.27, 0], [0.27, 3.52, 0], [0, 0, 4.25]]}, {"site": "B", "mean": 2.59, "tensor": [[3.45, -0.84, 0], [0.84, 3.45, 0], [0, 0, 0.86]]}, {"site": "P", "mean": 4.19, "tensor": [[3.85, 0.74, 0], [-0.62, 4.77, 0], [0, 0, 3.94]]}, {"site": "O1", "mean": -1.84, "tensor": [[-2.07, 1.17, 0], [0.98, -2.67, 0], [0, 0, -0.79]]}, {"site": "O2", "mean": -2.01, "tensor": [[-1.77, -1.24, 0], [-0.9, -2.4, 0], [0, 0, -1.85]]}, {"site": "O3", "mean": -1.85, "tensor": [[-2.27, -0.13, 1.15], [0.01, -1.09, 0.07], [1.04, 0.11, -2.21]]}], "infrared_active_frequencies_cm-1": [211, 229, 230, 251, 270, 368, 423, 431, 509, 585, 589, 625, 888, 977, 1060, 1160, 1398], "permittivity_that_each_adds": [0.36, 0.15, 0.36, 0.6, 0.87, 0.46, 0.1, 0.28, 0.3, 0.04, 0.11, 0.05, 0.1, 0.22, 0.28, 0.2, 0.13], "other_optical_frequencies_cm-1": [81, 92, 104, 131, 133, 143, 188, 198, 200, 202, 210, 220, 229, 239, 244, 248, 250, 253, 257, 305, 324, 351, 367, 391, 422, 430, 448, 461, 464, 473, 523, 555, 578, 580, 596, 601, 602, 671, 671, 675, 889, 976, 1039, 1049, 1054, 1081, 1094, 1097, 1179, 1191, 1205, 1212, 1384], "highest_polar_longitudinal_frequency_cm-1": 1464}, "ground_state": {"method": "r²SCAN+U", "program": "dft", "energy_above_hull_meV_per_atom": 0, "magnetic_order": "antiferromagnetic"}, "notes_on_the_results": {"notes": ["Of the 4.62 that the ions add to the mean permittivity, 0.87 comes from the vibration at 270 cm⁻¹ (kinetic energy 49% Fe and 40% O), 0.60 from that at 251 cm⁻¹ (64% O and 31% Fe) and 0.46 from that at 368 cm⁻¹ (80% O and 12% Fe). The lowest vibration that adds 0.1 or more is at 211 cm⁻¹ (80% O and 19% Fe), and adds 0.36. The polar vibrations' mean frequency, weighted by what each adds and taken over inverse squares, is 313 cm⁻¹.", "The lowest optical vibration's kinetic energy is 72% O and 22% Fe, and the highest one's 65% B and 34% O.", "The structure's symmetry forbids piezoelectricity.", "For comparison, the crystal was relaxed again and calculated wholly in PBEsol, with a U of 3.5 eV on Fe. Its volume there is 0.8% larger. That gives a mean electronic permittivity of 3.67 and a static one of 8.77, with the lowest vibration at 77 cm⁻¹. That relaxation, and any run in PBEsol with phonons or Berry phases, count in this record's times, but not in its values."]}, "run_times": {"this_property": ["r²SCAN+U finite-difference Γ-point phonons with their ground state (36 atoms, 3×3×3 k-mesh, spin-polarised): 17 min on 16 vCPUs (AMD EPYC).", "r²SCAN+U single point with Berry-phase polarisation, 24 runs (36 atoms, 3×3×3 k-mesh, spin-polarised): 59 s to 3.7 min each on 16 vCPUs, summing to 48 min.", "HSE06 single point (36 atoms, 2×2×2 k-mesh, spin-polarised): 28 s on 16 vCPUs (AMD EPYC).", "HSE06 DFPT permittivity and Born charges with their ground state (36 atoms, 2×2×2 k-mesh, spin-polarised): 8.6 min on 32 vCPUs (AMD EPYC).", "PBEsol+U single point (36 atoms, 3×3×3 k-mesh, spin-polarised): 22 s on 4 vCPUs (AMD EPYC).", "PBEsol+U single point (36 atoms, 5×5×5 k-mesh, spin-polarised): 19 s on 16 vCPUs (AMD EPYC).", "PBEsol+U relaxation (36 atoms, 3×3×3 k-mesh, spin-polarised, 7 steps): 19 s on 16 vCPUs (AMD EPYC).", "PBEsol+U single point with band energies, 2 runs (36 atoms, 5×5×5 k-mesh, spin-polarised): 23 s (bands at 36 k-points) and 32 s (bands at 52 k-points) on 16 vCPUs (AMD EPYC).", "PBEsol+U DFPT Γ-point phonons, permittivity and Born charges with their ground state (36 atoms, 4×4×4 k-mesh, 4×4×4 k-mesh for the field's response in a reduced basis, spin-polarised): 41 min on 32 vCPUs (AMD EPYC).", "Together these used 44 vCPU-hours."]}}